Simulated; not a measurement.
{"formula": "Li4AgGaAl2", "space_group": "P-4m2", "property": "plasma frequency and Fermi velocity", "method": {"name": "r²SCAN", "program": "The DFT code and BoltzTraP2 26.3.1", "known_error": "In our tests on 28 metals, its plasma frequencies missed the measured ones by 13% in the median and were mostly too high, most of all in the magnets Fe and FeSn, at 1.7 and 2.6 times the measured."}, "notes": ["BoltzTraP2 interpolated the bands from 396 irreducible k-points. The sums over the Fermi surface are at 300 K, without spin–orbit coupling. The plasma frequency is Drude's, unscreened. All electrons are taken to have one mean free path λ, which isn't calculated. Correlations that make electrons heavier are left out."], "values": {"plasma_frequency_eV": 5.83, "rms_fermi_velocity_1e5_m_per_s": 9.76, "resistivity_times_mean_free_path_1e-16_ohm_m2": 14.6, "lowest_plasma_frequency_eV": 5.56, "highest_plasma_frequency_eV": 5.96, "resistivity_times_mean_free_path_along_best_axis_1e-16_ohm_m2": 14.0, "resistivity_times_mean_free_path_along_worst_axis_1e-16_ohm_m2": 15.9}, "structure": {"cell": {"a": 4.372, "c": 6.354}, "sites": [["Li", "1a", 0, 0, 0], ["Li", "1c", 0.5, 0.5, 0.5], ["Li", "2g", 0, 0.5, 0.2528], ["Ag", "1b", 0.5, 0.5, 0], ["Ga", "1d", 0, 0, 0.5], ["Al", "2g", 0, 0.5, 0.7498]], "relaxed_in": "r²SCAN", "starting_structure": "a calculated one from the Open Quantum Materials Database"}, "ground_state": {"method": "r²SCAN", "program": "dft", "energy_above_hull_meV_per_atom": 0, "magnetic_order": "none"}, "notes_on_the_results": {"notes": ["The plasma frequency is 5.96 eV in the ab plane and 5.56 along c, with a root mean square of 5.83. On their own k-mesh, these sums have 0.21 states per eV and atom at the Fermi level.", "The resistivity times λ is 14.0 × 10⁻¹⁶ Ω m² in the ab plane and 15.9 along c, with a harmonic mean of 14.6."]}, "run_times": {"this_property": ["r²SCAN single point with band energies, 2 runs (8 atoms, 384 k-points): 12 s (bands at 75 k-points) and 25 s (bands at 168 k-points) on 4 vCPUs (Intel Xeon).", "r²SCAN single point with band energies, 3 runs (8 atoms, 384 k-points): from 10 s (bands at 396 k-points) to 18 s (bands at 320 k-points) on 16 vCPUs, summing to 40 s.", "BoltzTraP2, band interpolation and Boltzmann transport, 3 runs (8 atoms, 4 bands): from 8 s (75 irreducible k-points) to 11 s (168 irreducible k-points) on 4 vCPUs (AMD EPYC), summing to 29 s.", "Together these used 15 vCPU-minutes."]}}